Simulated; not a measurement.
{"formula": "BaAg2Hg2O4", "space_group": "P4/nbm", "property": "effective masses", "method": {"name": "r²SCAN without spin–orbit coupling or phonons, as the bare bands' conductivity masses, averaged over each edge's carriers at 300 K", "program": "The DFT code and BoltzTraP2 26.3.1", "known_error": "In our tests against HSE06 with spin–orbit coupling, r²SCAN's mean masses were 8% off for the electrons of 12 semiconductors and 13% off for the holes of nine, which were mostly too light."}, "notes": ["A carrier's mass is the harmonic mean over directions.", "The distance to the next band is the least at one k-point, among the states within 0.1 eV of the edge.", "Spin–orbit coupling on its heavy atoms can change the masses markedly.", "The remaining notes are on the crystal's structure and ground state.", "r²SCAN puts Cu's and Ag's filled d levels too high, so such a compound's gap is typically 0.8 to 1.5 eV too narrow, and can close."], "structure": {"origin_choice": 2, "cell": {"a": 6.821, "c": 7.091}, "sites": [["Ag", "4e", 0, 0, 0], ["Ba", "2b", 0.25, 0.25, 0.5], ["Hg", "4h", 0.75, 0.25, 0.2795], ["O", "8m", 0.0419, 0.9581, 0.2887]], "relaxed_in": "r²SCAN", "starting_structure": "a measured one from the Crystallography Open Database"}, "values": {"electron_mass_mₑ": 0.34, "electron_masses_by_direction_mₑ": {"in the ab plane": 0.35, "along c": 0.33}, "electron_density_of_states_mass_mₑ": 0.33, "effective_density_of_conduction_states_at_300_K_per_cm3": 4.8e+18, "conduction_bottom_at": "Γ", "distance_to_the_next_conduction_band_eV": 0.28, "hole_mass_mₑ": 1.6, "hole_masses_by_direction_mₑ": {"in the ab plane": 2.5, "along c": 0.91}, "hole_density_of_states_mass_mₑ": 1.7, "effective_density_of_valence_states_at_300_K_per_cm3": 5.6e+19, "valence_top_at": "Z", "distance_to_the_next_valence_band_eV": 0.3}, "ground_state": {"method": "r²SCAN", "program": "dft", "energy_above_hull_meV_per_atom": 0, "magnetic_order": "none"}, "run_times": {"this_property": ["r²SCAN single point with band energies (18 atoms, 36 k-points, bands at 24 k-points): 21 s on 4 vCPUs (AMD EPYC).", "r²SCAN single point with band energies, 5 runs (18 atoms, 36 k-points): from 8 s (bands at 35 k-points) to 35 s (bands at 320 k-points) on 16 vCPUs (AMD EPYC), summing to 2.0 min.", "BoltzTraP2, band interpolation and Boltzmann transport (18 atoms, 5 bands, 272 irreducible k-points): 6 s on 4 vCPUs (AMD EPYC).", "Together these used 34 vCPU-minutes."]}}